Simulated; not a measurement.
{"formula": "NaMnF4", "space_group": "P2_1/c", "property": "Bader charges", "method": {"name": "r²SCAN+U (U = 1.7 eV on Mn), with Bader's analysis of the density", "program": "our DFT code", "known_error": "In our tests on over 100 crystals, our DFT code's and VASP's mean charges of an element differed by 0.01 e in the median, and by about 0.3 e at most, in perchlorates, where our DFT code's match a calculation with all the electrons."}, "notes": ["A Bader charge is not an oxidation state: in a salt it's usually smaller, and in an alloy it also counts how the atoms share the space.", "Our own script averages the atoms' charges, and gives any maximum of the density on a bond between two like atoms of a non-metal or metalloid to those atoms.", "The remaining notes are on the crystal's structure and ground state.", "In our tests on five chlorides and bromides, the gap in r²SCAN with a U was up to 1.5 eV too narrow. We have tested no fluoride, whose gap may be several eV too narrow.", "r²SCAN+U can choose the wrong magnetic order, or give one to a crystal that really has none."], "caution": "The crystal's structure or ground state is in some doubt; see the notes after the results.", "values": {"mean_charges_e": {"Na": 0.91, "Mn": 2.05, "F": -0.74}, "mean_basin_volumes_Å3": {"Na": 8.3, "Mn": 7.8, "F": 15.3}}, "structure": {"cell": {"a": 5.739, "b": 4.896, "c": 5.793, "beta": 108.79}, "sites": [["Na", "2a", 0, 0, 0], ["Mn", "2d", 0.5, 0, 0.5], ["F", "4e", 0.1943, 0.1551, 0.3854], ["F", "4e", 0.3762, 0.7331, 0.6629]], "relaxed_in": "r²SCAN+U (U = 1.7 eV on Mn)", "starting_structure": "a measured one from the Crystallography Open Database"}, "ground_state": {"method": "r²SCAN+U", "program": "our DFT code", "energy_above_hull_meV_per_atom": 0, "magnetic_order": "ferromagnetic", "kind_of_order_is_decided_in_this_method": false}, "notes_on_the_results": {"notes": ["The remaining notes are on the crystal's structure and ground state.", "The magnetic order is undecided, since the lowest states are too close to rank with confidence.", "The gap depends on the order: in r²SCAN+U and on the same k-points, another state, with opposed spins and no net moment, has a gap that is 0.06 eV wider."]}, "run_times": {"this_property": ["Our DFT code, r²SCAN+U single point with Bader charges (12 atoms, 288 k-points, spin-polarised): 23 s on 16 vCPUs (AMD EPYC)."]}}